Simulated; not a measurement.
{"formula": "NaB3O3(OH)4", "space_group": "C2/c", "property": "a calculation that gave no result", "of": {"calculation": "Bader's analysis"}, "method": {"name": "Bader's analysis, for the crystal as relaxed in r²SCAN", "program": "dft"}, "notes": ["The remaining notes are on the crystal's structure and ground state.", "The gap in r²SCAN is typically 20 to 30% too narrow, by our tests."], "structure": {"cell": {"a": 18.327, "b": 9.848, "c": 6.261, "beta": 104.21}, "sites": [["Na", "8f", 0.173, 0.2377, 0.1028], ["H", "8f", 0.0519, 0.0792, 0.9733], ["H", "8f", 0.0591, 0.4422, 0.0017], ["H", "8f", 0.1956, 0.4337, 0.8309], ["H", "8f", 0.2493, 0.3839, 0.45], ["B", "8f", 0.0215, 0.3012, 0.5163], ["B", "8f", 0.097, 0.1011, 0.5008], ["B", "8f", 0.1587, 0.3288, 0.5538], ["O", "8f", 0.0295, 0.16, 0.5183], ["O", "8f", 0.0501, 0.3436, 0.9946], ["O", "8f", 0.0805, 0.3833, 0.5165], ["O", "8f", 0.1009, 0.0364, 0.9802], ["O", "8f", 0.1562, 0.1807, 0.4946], ["O", "8f", 0.1952, 0.4002, 0.4044], ["O", "8f", 0.1991, 0.3389, 0.7839]], "relaxed_in": "r²SCAN", "starting_structure": "a measured one from the Crystallography Open Database"}, "ground_state": {"method": "r²SCAN", "program": "dft", "energy_above_hull_meV_per_atom": 0, "magnetic_order": "none"}, "notes_on_the_results": {"notes": ["The DFT code has no result, since this run didn't finish."]}, "run_times": {"this_calculation": ["r²SCAN single point with Bader charges, stopped by an error, 3 runs (60 atoms, 75 k-points): 2.5 to 3.5 min each on 16 vCPUs (AMD EPYC), summing to 8.9 min."]}}